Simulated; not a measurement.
{"pair": "Te–Ta", "atomic_numbers": [52, 73], "series": ["Short-range repulsion between Te and another atom", "Short-range repulsion between Ta and another atom"], "about": "The energy of two neutral atoms as they're pushed together, over that of the separate atoms in the same method. It sets how an ion scatters and slows in plasma etching, sputtering and implantation. Each value is that of the lowest electronic state found with the nuclei at rest. A real collision can be too fast to stay in that state, and can eject electrons, and in a solid the neighbours change the last few eV.", "method": "All-electron calculations in PySCF, spin-unrestricted, with scalar relativity (spin-free X2C), Gaussian nuclei, density fitting and no spin–orbit coupling. The basis is Dyall's uncontracted all-electron triple-zeta one, to which we added even-tempered diffuse functions, and d and f functions in its gaps. It has no counterpoise correction. Of the functionals, r²SCAN is the main one, and only ωB97M-V has a term for dispersion.", "search": "At each distance r²SCAN searched the spins and the numbers of filled σ, π, δ and φ orbitals, in the like double-zeta basis, with real orbitals and the symmetry C2v. It moved one electron at a time, tried the neighbouring distances' configurations and orbitals, and tried opposite spins on the two atoms. The other methods ranked up to twelve of its configurations within 2 eV of its lowest, in that basis. Its own lowest few and each of theirs were then run in the triple-zeta basis, where each method gives its lowest. They all start from r²SCAN's orbitals, so they can miss a state that it puts higher or lacks, as where Hartree–Fock would part the two spins further, or slide into another of the same symmetry. No solution's stability was tested, so one may be a saddle point, and too high. For each free atom, up to eight within 2 eV were run in every method. A d-block atom was also run from every high-spin filling of its s and d orbitals, and of their hybrids. Under about 100 eV, Hartree–Fock then made a like search of its own for the pair, and gives the lower of its two results. MP2 and CCSD(T) weren't run on that search's states.", "correlated_methods": "CCSD(T) is unrestricted MP2 in the triple-zeta basis, plus the difference between CCSD(T) and MP2 in the double-zeta one, without its highest empty orbitals. For the pair it's the lowest over the configurations that are lowest in r²SCAN, ωB97M-V or MP2. A run with an amplitude over 0.6 has broken down, and isn't counted, for the pair or for an atom. CCSD(T) also needs the same Hartree–Fock determinant in both bases. So under 100 eV it isn't given where a jump in the difference between their MP2 correlation energies suggests otherwise, as at about 0.2% of points. MP2 and CCSD(T) correlate the outer 41 of the 125 electrons, and are given only at distances where a gap still lies between those and the rest. In MP2 tests of four heavy pairs that freeze shallow shells, that raised the repulsion by up to 4% at 20 to 110 eV, and by up to 16% at a few eV.", "formulas": "ZBL, Kr–C and Molière aren't calculations of this pair. They're the general screened Coulomb formulas that simulators of sputtering and implantation use, with the last two on Firsov's screening length, as in SDTrimSP's manual (Mutzke et al., report IPP 2019-02).", "numerical_checks": "A sample of 89 pairs was searched again, about twice as widely. Atoms with open d shells are the hardest to search, and there is one such atom in 39 of those pairs, and two in 14. Of the sample's 1845 distances, the second search was over 0.05 eV lower at 5 (at worst by 0.08 eV, for Mg–La at 2.2 Å, or 4% of its energy of 2.11 eV), and the first at 4 (at worst by 0.12 eV, for Br–Zr at 2 Å, or 7.1% of its energy of -1.67 eV). At 24 test geometries of 12 pairs, a much finer grid, exact integrals on the same density, and dropping fewer nearly dependent functions each moved r²SCAN's repulsion by at most 0.004 eV, and at most 0.7%.", "lab_check": "This sort of pair hasn't been checked against measurements, which we have only for pairs of noble gases. Pairs of noble gases missed our check against 26 curves of 14 pairs, which were fitted to the scattering of fast beams between 1954 and 1974, and mostly come from one review (Leonas, Sov. Phys. Usp. 15, 266 (1973)). At the middles of those curves, from 0.4 to 78 eV, r²SCAN's closest approach is off by a mean 5.4% (the mark was 5%, the signed mean is +3.7% and the worst 13%), CCSD(T)'s by 5.4% and the ZBL formula's by 9.7%. In its changes between pairs, of a mean 0.61 Å, r²SCAN is off by 21% (the mark was a third), with the right sign in 219 of the 222 over 0.1 Å.", "doubts": ["All the methods lack spin–orbit coupling, which is strong in Ta. In rough tests of six pairs with W, Pt, Pb or Bi (smeared r²SCAN without spin, in the double-zeta basis), it raised the repulsion by 8 to 48% at 2 to 5 eV, and moved it by up to 5% near 35 eV, and by at most 0.6% over 200 eV. So the last few eV are probably too low, and the free atom's spin needn't be the real one's."], "free_atoms_in_r²SCAN": {"Te": {"spin": 2, "highest_filled_level_eV": -5.5}, "Ta": {"spin": 3, "highest_filled_level_eV": -4.72}}, "energies_eV": [{"distance_Å": 0.4, "r²SCAN": 8278.4, "LDA": 8257.9, "PBE0": 8273.2, "ωB97M-V": 8278.5, "Hartree–Fock": 8285.5, "ZBL": 9157.3, "Kr–C": 7997.3, "Molière": 9683.1}, {"distance_Å": 0.45, "r²SCAN": 5707.5, "LDA": 5691.9, "PBE0": 5704.4, "ωB97M-V": 5708.8, "Hartree–Fock": 5714.6, "ZBL": 6451.0, "Kr–C": 5563.5, "Molière": 6998.9}, {"distance_Å": 0.5, "r²SCAN": 4064.1, "LDA": 4051.1, "PBE0": 4062.0, "ωB97M-V": 4065.7, "Hartree–Fock": 4070.7, "ZBL": 4649.1, "Kr–C": 3958.5, "Molière": 5135.0}, {"distance_Å": 0.6, "r²SCAN": 2213.2, "LDA": 2203.2, "PBE0": 2212.1, "ωB97M-V": 2215.1, "Hartree–Fock": 2221.3, "ZBL": 2545.4, "Kr–C": 2113.3, "Molière": 2853.9}, {"distance_Å": 0.7, "r²SCAN": 1264.4, "LDA": 1256.4, "PBE0": 1264.1, "ωB97M-V": 1266.6, "Hartree–Fock": 1273.7, "ZBL": 1469.3, "Kr–C": 1189.7, "Molière": 1634.5}, {"distance_Å": 0.8, "r²SCAN": 745.2, "LDA": 738.8, "PBE0": 745.3, "ωB97M-V": 747.3, "Hartree–Fock": 754.1, "ZBL": 882.4, "Kr–C": 695.4, "Molière": 956.1}, {"distance_Å": 0.9, "r²SCAN": 458.6, "LDA": 453.1, "PBE0": 458.7, "ωB97M-V": 460.2, "Hartree–Fock": 466.3, "ZBL": 546.9, "Kr–C": 417.6, "Molière": 568.3}, {"distance_Å": 1.0, "r²SCAN": 293.1, "LDA": 288.2, "PBE0": 293.1, "ωB97M-V": 294.4, "Hartree–Fock": 300.2, "ZBL": 348.2, "Kr–C": 255.7, "Molière": 342.0}, {"distance_Å": 1.1, "r²SCAN": 191.6, "LDA": 187.1, "PBE0": 191.6, "ωB97M-V": 192.6, "Hartree–Fock": 198.3, "MP2": 190.6, "CCSD(T)": 192.8, "ZBL": 227.0, "Kr–C": 158.9, "Molière": 207.9}, {"distance_Å": 1.2, "r²SCAN": 126.5, "LDA": 122.7, "PBE0": 126.7, "ωB97M-V": 127.7, "Hartree–Fock": 133.2, "MP2": 125.4, "CCSD(T)": 127.4, "ZBL": 151.1, "Kr–C": 99.86, "Molière": 127.4}, {"distance_Å": 1.3, "r²SCAN": 83.74, "LDA": 80.4, "PBE0": 83.97, "ωB97M-V": 84.82, "Hartree–Fock": 89.76, "MP2": 82.56, "CCSD(T)": 84.46, "ZBL": 102.6, "Kr–C": 63.3, "Molière": 78.66}, {"distance_Å": 1.4, "r²SCAN": 55.94, "LDA": 53.06, "PBE0": 56.12, "ωB97M-V": 56.92, "Hartree–Fock": 61.08, "MP2": 54.85, "CCSD(T)": 56.55, "ZBL": 70.83, "Kr–C": 40.41, "Molière": 48.84}, {"distance_Å": 1.5, "r²SCAN": 36.38, "LDA": 33.91, "PBE0": 36.56, "ωB97M-V": 37.32, "Hartree–Fock": 41.09, "MP2": 35.38, "CCSD(T)": 36.93, "ZBL": 49.68, "Kr–C": 25.95, "Molière": 30.48}, {"distance_Å": 1.6, "r²SCAN": 23.01, "LDA": 20.88, "PBE0": 23.21, "ωB97M-V": 23.99, "Hartree–Fock": 27.38, "MP2": 22.17, "CCSD(T)": 23.6, "ZBL": 35.34, "Kr–C": 16.74, "Molière": 19.11}, {"distance_Å": 1.8, "r²SCAN": 7.285, "LDA": 5.421, "PBE0": 7.479, "ωB97M-V": 8.0, "Hartree–Fock": 10.99, "MP2": 6.526, "CCSD(T)": 7.603, "ZBL": 18.54, "Kr–C": 7.054, "Molière": 7.596}, {"distance_Å": 2.0, "r²SCAN": -0.093, "LDA": -1.665, "PBE0": 0.097, "ωB97M-V": 0.544, "Hartree–Fock": 3.089, "MP2": -0.633, "CCSD(T)": 0.11, "ZBL": 10.1, "Kr–C": 3.01, "Molière": 3.057}, {"distance_Å": 2.2, "r²SCAN": -3.155, "LDA": -4.476, "PBE0": -2.971, "ωB97M-V": -2.482, "Hartree–Fock": -0.42, "MP2": -3.34, "CCSD(T)": -2.929, "ZBL": 5.667, "Kr–C": 1.298, "Molière": 1.243}], "closest_approach": {"about": "The turning point of a head-on collision with that energy in the centre-of-mass frame, by interpolating each method's energies.", "values": [{"energy_eV": 1, "distance_Å": {"r²SCAN": 1.957, "LDA": 1.903, "PBE0": 1.964, "ωB97M-V": 1.981, "Hartree–Fock": 2.083, "MP2": 1.935, "CCSD(T)": 1.964, "ZBL": 2.841, "Kr–C": 2.262, "Molière": 2.249}, "formulas'_errors_in_%_of_r²SCAN's_distance": {"ZBL": 45.2, "Kr–C": 15.6, "Molière": 14.9}, "of_the_methods_but_Hartree–Fock": {"spread_in_%_of_r²SCAN's_distance": 4.0, "against_ZBL": "all stop the atoms closer together"}}, {"energy_eV": 3, "distance_Å": {"r²SCAN": 1.895, "LDA": 1.852, "PBE0": 1.9, "ωB97M-V": 1.913, "Hartree–Fock": 2.003, "MP2": 1.877, "CCSD(T)": 1.902, "ZBL": 2.429, "Kr–C": 2.001, "Molière": 2.004}, "formulas'_errors_in_%_of_r²SCAN's_distance": {"ZBL": 28.2, "Kr–C": 5.6, "Molière": 5.7}, "of_the_methods_but_Hartree–Fock": {"spread_in_%_of_r²SCAN's_distance": 3.3, "against_ZBL": "all stop the atoms closer together"}}, {"energy_eV": 10, "distance_Å": {"r²SCAN": 1.753, "LDA": 1.723, "PBE0": 1.756, "ωB97M-V": 1.765, "Hartree–Fock": 1.818, "MP2": 1.74, "CCSD(T)": 1.759, "ZBL": 2.003, "Kr–C": 1.719, "Molière": 1.74}, "formulas'_errors_in_%_of_r²SCAN's_distance": {"ZBL": 14.3, "Kr–C": -1.9, "Molière": -0.7}, "of_the_methods_but_Hartree–Fock": {"spread_in_%_of_r²SCAN's_distance": 2.4, "against_ZBL": "all stop the atoms closer together"}}, {"energy_eV": 30, "distance_Å": {"r²SCAN": 1.543, "LDA": 1.526, "PBE0": 1.545, "ωB97M-V": 1.551, "Hartree–Fock": 1.578, "MP2": 1.536, "CCSD(T)": 1.548, "ZBL": 1.65, "Kr–C": 1.467, "Molière": 1.503}, "formulas'_errors_in_%_of_r²SCAN's_distance": {"ZBL": 6.9, "Kr–C": -4.9, "Molière": -2.6}, "of_the_methods_but_Hartree–Fock": {"spread_in_%_of_r²SCAN's_distance": 1.6, "against_ZBL": "all stop the atoms closer together"}}, {"energy_eV": 100, "distance_Å": {"r²SCAN": 1.257, "LDA": 1.248, "PBE0": 1.257, "ωB97M-V": 1.26, "Hartree–Fock": 1.272, "MP2": 1.254, "CCSD(T)": 1.259, "ZBL": 1.307, "Kr–C": 1.2, "Molière": 1.25}, "formulas'_errors_in_%_of_r²SCAN's_distance": {"ZBL": 4.0, "Kr–C": -4.5, "Molière": -0.5}, "of_the_methods_but_Hartree–Fock": {"spread_in_%_of_r²SCAN's_distance": 0.9, "against_ZBL": "all stop the atoms closer together"}}, {"energy_eV": 300, "distance_Å": {"r²SCAN": 0.995, "LDA": 0.991, "PBE0": 0.995, "ωB97M-V": 0.996, "Hartree–Fock": 1.0, "ZBL": 1.034, "Kr–C": 0.967, "Molière": 1.026}, "formulas'_errors_in_%_of_r²SCAN's_distance": {"ZBL": 4.0, "Kr–C": -2.8, "Molière": 3.2}, "of_the_methods_but_Hartree–Fock": {"spread_in_%_of_r²SCAN's_distance": 0.5, "against_ZBL": "all stop the atoms closer together"}}, {"energy_eV": 1000, "distance_Å": {"r²SCAN": 0.744, "LDA": 0.742, "PBE0": 0.744, "ωB97M-V": 0.744, "Hartree–Fock": 0.745, "ZBL": 0.775, "Kr–C": 0.732, "Molière": 0.792}, "formulas'_errors_in_%_of_r²SCAN's_distance": {"ZBL": 4.2, "Kr–C": -1.6, "Molière": 6.5}, "of_the_methods_but_Hartree–Fock": {"spread_in_%_of_r²SCAN's_distance": 0.2, "against_ZBL": "all stop the atoms closer together"}}, {"energy_eV": 3000, "distance_Å": {"r²SCAN": 0.548, "LDA": 0.548, "PBE0": 0.548, "ωB97M-V": 0.549, "Hartree–Fock": 0.549, "ZBL": 0.572, "Kr–C": 0.543, "Molière": 0.591}, "formulas'_errors_in_%_of_r²SCAN's_distance": {"ZBL": 4.2, "Kr–C": -1.0, "Molière": 7.8}, "of_the_methods_but_Hartree–Fock": {"spread_in_%_of_r²SCAN's_distance": 0.1, "against_ZBL": "all stop the atoms closer together"}}]}, "momentum_transfer_cross_section": {"about": "The classical scattering integral of 1 − cos θ over the impact area, at that energy in the centre-of-mass frame, by our own quadrature. A calculated curve counts only where it's positive, so the pair's attraction is left out. The nuclear stopping is the energy that the moving atom loses to one at rest, integrated over the impact area, and so is that area times half its loss in a head-on collision. It's for the elements' mean masses, and leaves out electronic stopping.", "values": [{"energy_eV": 100, "area_Å²": {"r²SCAN": 5.73, "LDA": 5.64, "PBE0": 5.74, "ωB97M-V": 5.76, "Hartree–Fock": 5.89, "MP2": 5.7, "CCSD(T)": 5.75, "ZBL": 6.15, "Kr–C": 5.1, "Molière": 5.47}, "formulas'_errors_in_%_of_r²SCAN's_area": {"ZBL": 7.3, "Kr–C": -11.1, "Molière": -4.6}, "nuclear_stopping": {"Te on Ta": {"energy_in_the_laboratory_eV": 171, "eV_Å²": {"r²SCAN": 474.0, "ZBL": 509.0}}, "Ta on Te": {"energy_in_the_laboratory_eV": 242, "eV_Å²": {"r²SCAN": 672.0, "ZBL": 721.0}}}}, {"energy_eV": 300, "area_Å²": {"r²SCAN": 3.68, "LDA": 3.65, "PBE0": 3.68, "ωB97M-V": 3.69, "Hartree–Fock": 3.73, "ZBL": 3.92, "Kr–C": 3.39, "Molière": 3.77}, "formulas'_errors_in_%_of_r²SCAN's_area": {"ZBL": 6.5, "Kr–C": -7.7, "Molière": 2.4}, "nuclear_stopping": {"Te on Ta": {"energy_in_the_laboratory_eV": 512, "eV_Å²": {"r²SCAN": 913.0, "ZBL": 972.0}}, "Ta on Te": {"energy_in_the_laboratory_eV": 725, "eV_Å²": {"r²SCAN": 1290.0, "ZBL": 1380.0}}}}, {"energy_eV": 1000, "area_Å²": {"r²SCAN": 2.09, "LDA": 2.08, "PBE0": 2.09, "ωB97M-V": 2.09, "Hartree–Fock": 2.1, "ZBL": 2.26, "Kr–C": 2.01, "Molière": 2.32}, "formulas'_errors_in_%_of_r²SCAN's_area": {"ZBL": 8.2, "Kr–C": -3.8, "Molière": 11.2}, "nuclear_stopping": {"Te on Ta": {"energy_in_the_laboratory_eV": 1705, "eV_Å²": {"r²SCAN": 1730.0, "ZBL": 1870.0}}, "Ta on Te": {"energy_in_the_laboratory_eV": 2418, "eV_Å²": {"r²SCAN": 2450.0, "ZBL": 2650.0}}}}, {"energy_eV": 3000, "area_Å²": {"r²SCAN": 1.18, "LDA": 1.17, "PBE0": 1.18, "ωB97M-V": 1.18, "Hartree–Fock": 1.18, "ZBL": 1.27, "Kr–C": 1.15, "Molière": 1.36}, "formulas'_errors_in_%_of_r²SCAN's_area": {"ZBL": 8.3, "Kr–C": -2.6, "Molière": 15.4}, "nuclear_stopping": {"Te on Ta": {"energy_in_the_laboratory_eV": 5116, "eV_Å²": {"r²SCAN": 2920.0, "ZBL": 3160.0}}, "Ta on Te": {"energy_in_the_laboratory_eV": 7254, "eV_Å²": {"r²SCAN": 4140.0, "ZBL": 4480.0}}}}]}, "electronic_states": {"about": "In r²SCAN. The screening is the energy as a share of the bare nuclei's repulsion. The spin is the excess of electrons with one spin over those with the other, or 2S. Where S² is well over S(S + 1), the determinant mixes several spin states, and its spin needn't be the true ground state's. Other methods' spins are given where their lowest configuration's differs. A dipole is positive if the second atom's end is. The next configuration's energy is over the lowest's, and is given only where one that was run lies within 1 eV. It has to differ in its numbers of σ, π, δ or φ electrons, or of doubly filled orbitals.", "values": [{"distance_Å": 0.4, "screening": 0.0606, "electrons": "43 σ, 52 π, 24 δ, 6 φ", "S²": 1.76, "highest_filled_level_eV": -5.21, "dipole_D": 1.23, "spin_in_other_methods": {"LDA": 3, "PBE0": 3, "ωB97M-V": 3, "Hartree–Fock": 3}, "next_configuration_eV": 0.82, "starts_tried": 20}, {"distance_Å": 0.45, "screening": 0.047, "electrons": "43 σ, 52 π, 24 δ, 6 φ", "S²": 1.75, "highest_filled_level_eV": -3.64, "dipole_D": 3.5, "starts_tried": 15}, {"distance_Å": 0.5, "screening": 0.0372, "electrons": "44 σ, 52 π, 24 δ, 5 φ", "spin": 3, "S²": 3.76, "highest_filled_level_eV": -4.45, "dipole_D": 0.44, "next_configuration_eV": 0.53, "starts_tried": 16}, {"distance_Å": 0.6, "screening": 0.0243, "electrons": "45 σ, 52 π, 24 δ, 4 φ", "S²": 0.75, "highest_filled_level_eV": -5.06, "dipole_D": 1.99, "starts_tried": 6}, {"distance_Å": 0.7, "screening": 0.0162, "electrons": "45 σ, 52 π, 24 δ, 4 φ", "S²": 0.75, "highest_filled_level_eV": -4.65, "dipole_D": 0.82, "starts_tried": 6}, {"distance_Å": 0.8, "screening": 0.0109, "electrons": "45 σ, 52 π, 24 δ, 4 φ", "S²": 0.75, "highest_filled_level_eV": -4.43, "dipole_D": 0.21, "starts_tried": 6}, {"distance_Å": 0.9, "screening": 0.00755, "electrons": "45 σ, 52 π, 24 δ, 4 φ", "S²": 0.75, "highest_filled_level_eV": -4.41, "dipole_D": 0.08, "starts_tried": 7}, {"screening": 0.00536, "electrons": "45 σ, 52 π, 24 δ, 4 φ", "S²": 0.75, "highest_filled_level_eV": -4.48, "dipole_D": 0.13, "starts_tried": 9}, {"distance_Å": 1.1, "screening": 0.00386, "electrons": "45 σ, 52 π, 24 δ, 4 φ", "S²": 0.75, "highest_filled_level_eV": -4.59, "dipole_D": 0.21, "starts_tried": 15}, {"distance_Å": 1.2, "screening": 0.00278, "electrons": "46 σ, 52 π, 23 δ, 4 φ", "S²": 0.78, "highest_filled_level_eV": -4.52, "dipole_D": -0.68, "next_configuration_eV": 0.25, "starts_tried": 46}, {"distance_Å": 1.3, "screening": 0.00199, "electrons": "46 σ, 52 π, 23 δ, 4 φ", "S²": 0.8, "highest_filled_level_eV": -4.27, "dipole_D": -0.56, "spin_in_other_methods": {"Hartree–Fock": 5}, "next_configuration_eV": 0.96, "starts_tried": 36}, {"distance_Å": 1.4, "screening": 0.00143, "electrons": "47 σ, 52 π, 22 δ, 4 φ", "spin": 3, "S²": 3.77, "highest_filled_level_eV": -3.83, "dipole_D": -0.9, "next_configuration_eV": 0.05, "starts_tried": 43}, {"distance_Å": 1.5, "screening": 0.000998, "electrons": "47 σ, 52 π, 22 δ, 4 φ", "spin": 3, "S²": 3.77, "highest_filled_level_eV": -4.44, "dipole_D": 0.05, "starts_tried": 34}, {"distance_Å": 1.6, "screening": 0.000673, "electrons": "47 σ, 52 π, 22 δ, 4 φ", "spin": 3, "S²": 3.77, "highest_filled_level_eV": -4.43, "dipole_D": 0.99, "next_configuration_eV": 0.28, "starts_tried": 39}, {"distance_Å": 1.8, "screening": 0.00024, "electrons": "48 σ, 52 π, 21 δ, 4 φ", "S²": 1.42, "highest_filled_level_eV": -4.13, "dipole_D": 2.0, "spin_in_other_methods": {"Hartree–Fock": 3}, "next_configuration_eV": 0.0, "starts_tried": 44}, {"distance_Å": 2.0, "screening": -3.41e-06, "electrons": "48 σ, 52 π, 21 δ, 4 φ", "S²": 1.39, "highest_filled_level_eV": -4.16, "dipole_D": 2.43, "spin_in_other_methods": {"Hartree–Fock": 3}, "next_configuration_eV": 0.05, "starts_tried": 45}, {"distance_Å": 2.2, "screening": -0.000127, "electrons": "48 σ, 52 π, 21 δ, 4 φ", "S²": 1.42, "highest_filled_level_eV": -4.36, "dipole_D": 2.86, "spin_in_other_methods": {"PBE0": 3, "Hartree–Fock": 3}, "next_configuration_eV": 0.0, "starts_tried": 45}]}, "convergence_with_the_basis": [{"distance_Å": 0.6, "r²SCAN_eV": {"double_zeta": 2239.0, "triple_zeta": 2213.2, "quadruple_zeta": 2204.1}, "triple_over_quadruple_in_%": 0.4}, {"distance_Å": 1.0, "r²SCAN_eV": {"double_zeta": 299.6, "triple_zeta": 293.1, "quadruple_zeta": 290.9}, "triple_over_quadruple_in_%": 0.7}, {"distance_Å": 1.5, "r²SCAN_eV": {"double_zeta": 36.74, "triple_zeta": 36.38, "quadruple_zeta": 35.97}, "triple_over_quadruple_in_%": 1.1}, {"distance_Å": 1.8, "r²SCAN_eV": {"double_zeta": 7.405, "triple_zeta": 7.285, "quadruple_zeta": 7.181}, "triple_over_quadruple_in_%": 1.5}], "against_VASP": {"about": "How close VASP's PAW files can come. These are other runs than those above: r²SCAN without spin and with Fermi smearing of 0.3 eV, for the pair and its atoms, so that both codes treat spin and occupations alike. The values are free energies. VASP had its PBE-made files, a cubic box of 11 Å and the stated cutoff. Its error is against PySCF with all electrons, and includes those of its frozen cores, its overlapping spheres, its cutoff and its box, and that of PySCF's basis. The box's reached 3.5% in tests with Cs, at 3 eV. VASP's error is given as a percentage only where the all-electron repulsion is over 3 eV. A null is a run that didn't converge or finish, as VASP's may not where its spheres overlap far.", "values": [{"distance_Å": 1.1, "all_electrons_eV": 190.5, "VASP_eV": {"Te and Ta at 400 eV": 64.43, "Te and Ta_pv at 400 eV": 85.12, "Te_sv_GW and Ta_sv_GW at 900 eV": 201.1}, "error_in_%": {"Te and Ta at 400 eV": -66.2, "Te and Ta_pv at 400 eV": -55.3, "Te_sv_GW and Ta_sv_GW at 900 eV": 5.5}}, {"distance_Å": 1.2, "all_electrons_eV": 125.3, "VASP_eV": {"Te and Ta at 400 eV": 51.09, "Te and Ta_pv at 400 eV": 65.56, "Te_sv_GW and Ta_sv_GW at 900 eV": 129.9}, "error_in_%": {"Te and Ta at 400 eV": -59.2, "Te and Ta_pv at 400 eV": -47.7, "Te_sv_GW and Ta_sv_GW at 900 eV": 3.6}}, {"distance_Å": 1.3, "all_electrons_eV": 82.77, "VASP_eV": {"Te and Ta at 400 eV": 40.47, "Te and Ta_pv at 400 eV": 50.8, "Te_sv_GW and Ta_sv_GW at 900 eV": 84.79}, "error_in_%": {"Te and Ta at 400 eV": -51.1, "Te and Ta_pv at 400 eV": -38.6, "Te_sv_GW and Ta_sv_GW at 900 eV": 2.4}}, {"distance_Å": 1.4, "all_electrons_eV": 55.01, "VASP_eV": {"Te and Ta at 400 eV": 31.83, "Te and Ta_pv at 400 eV": 38.96, "Te_sv_GW and Ta_sv_GW at 900 eV": 55.92}, "error_in_%": {"Te and Ta at 400 eV": -42.1, "Te and Ta_pv at 400 eV": -29.2, "Te_sv_GW and Ta_sv_GW at 900 eV": 1.7}}, {"distance_Å": 1.5, "all_electrons_eV": 36.15, "VASP_eV": {"Te and Ta at 400 eV": 24.2, "Te and Ta_pv at 400 eV": 28.74, "Te_sv_GW and Ta_sv_GW at 900 eV": 36.58}, "error_in_%": {"Te and Ta at 400 eV": -33.0, "Te and Ta_pv at 400 eV": -20.5, "Te_sv_GW and Ta_sv_GW at 900 eV": 1.2}}, {"distance_Å": 1.6, "all_electrons_eV": 22.67, "VASP_eV": {"Te and Ta at 400 eV": 16.91, "Te and Ta_pv at 400 eV": 19.61, "Te_sv_GW and Ta_sv_GW at 900 eV": 22.91}, "error_in_%": {"Te and Ta at 400 eV": -25.4, "Te and Ta_pv at 400 eV": -13.5, "Te_sv_GW and Ta_sv_GW at 900 eV": 1.0}}, {"distance_Å": 1.8, "all_electrons_eV": 6.565, "VASP_eV": {"Te and Ta at 400 eV": 5.195, "Te and Ta_pv at 400 eV": 6.147, "Te_sv_GW and Ta_sv_GW at 900 eV": 6.601}, "error_in_%": {"Te and Ta at 400 eV": -20.9, "Te and Ta_pv at 400 eV": -6.4, "Te_sv_GW and Ta_sv_GW at 900 eV": 0.5}}, {"distance_Å": 2.0, "all_electrons_eV": -0.82, "VASP_eV": {"Te and Ta at 400 eV": -1.245, "Te and Ta_pv at 400 eV": -0.916, "Te_sv_GW and Ta_sv_GW at 900 eV": -0.835}}, {"distance_Å": 2.2, "all_electrons_eV": -3.841, "VASP_eV": {"Te and Ta at 400 eV": -3.986, "Te and Ta_pv at 400 eV": -3.879, "Te_sv_GW and Ta_sv_GW at 900 eV": -3.849}}, {"distance_Å": 2.4, "all_electrons_eV": -4.702, "VASP_eV": {"Te and Ta at 400 eV": -4.73, "Te and Ta_pv at 400 eV": -4.704, "Te_sv_GW and Ta_sv_GW at 900 eV": -4.694}}]}, "run_times": ["a free atom's levels in PySCF, in r²SCAN and then Hartree–Fock, to choose its frozen core, 2 runs (1 atoms): 5 to 37 s each on 16 vCPUs (AMD EPYC).", "all-electron runs of a free atom in PySCF: a search of its configurations in r²SCAN, and then LDA, PBE0, ωB97M-V, Hartree–Fock, MP2 and CCSD(T), 2 runs (1 atoms): 67 to 388 s each on 16 vCPUs (AMD EPYC, Intel Xeon).", "all-electron runs of the pair at each distance in PySCF: a search of its configurations in r²SCAN, and then LDA, PBE0, ωB97M-V, Hartree–Fock, MP2 and CCSD(T) (2 atoms): 10,922 s on 32 vCPUs (Intel Xeon).", "a search of the pair's configurations, in all-electron Hartree–Fock in PySCF (2 atoms): 4,650 s on 32 vCPUs (Intel Xeon).", "all-electron runs of a free atom in PySCF, from each high-spin filling of its s and d orbitals: r²SCAN, LDA, PBE0, ωB97M-V, Hartree–Fock, MP2 and CCSD(T) (1 atoms): 281 s on 16 vCPUs (Intel Xeon).", "all-electron r²SCAN single points without spin in PySCF, of the pair and its atoms (2 atoms): 455 s on 16 vCPUs (AMD EPYC)."]}